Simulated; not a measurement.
{"formula": "LiAc2WO6", "space_group": "P2_1/c", "property": "band gap", "method": {"name": "HSE06, without phonons or spin–orbit coupling", "program": "dft", "known_error": "In our one test on a magnet of a 4d or 5d metal HSE06's gap was about 2 eV wider than the measured one, and in 44 magnetic insulators of 3d metals it missed by 0.7 eV on average."}, "notes": ["Spin–orbit coupling, which is left out, may change this gap.", "An atomic sphere holds only a third to three quarters of a 4d or 5d ion's spin.", "Coordinates of k are in the reciprocal axes of the conventional cell.", "The remaining notes are on the crystal's structure and ground state.", "The gap in r²SCAN+U may be too narrow, but a U on Mo or W can also open a gap in a crystal that is really a metal.", "The magnetic orders were compared without spin–orbit coupling, which is strong on W, and can change which is lowest.", "r²SCAN+U can choose the wrong magnetic order, or give one to a crystal that really has none.", "A U can give moments to a compound with one d electron that really has none, as it does the metal SrVO₃, and VO₂, whose ions really pair."], "caution": "Some of these results are doubtful; see the notes after them.", "structure": {"cell": {"a": 5.773, "b": 5.661, "c": 9.935, "beta": 125.59}, "sites": [["Li", "2a", 0, 0, 0], ["Ac", "4e", 0.2454, 0.0345, 0.7491], ["W", "2d", 0.5, 0, 0.5], ["O", "4e", 0.1932, 0.2045, 0.467], ["O", "4e", 0.2517, 0.7287, 0.4594], ["O", "4e", 0.3298, 0.001, 0.2601]], "relaxed_in": "r²SCAN+U (U = 3 eV on W)", "starting_structure": "a calculated one from the Alexandria database"}, "values": {"band_gap_eV": 1.6, "gap_type": "indirect", "valence_top_at": "zone-boundary point k = (0.5, 0.5, −1)", "conduction_bottom_at": "zone-boundary point k = (0.5, 0.5, −0.5)", "least_direct_gap_eV": 1.69, "least_direct_gap_at": "zone-boundary point k = (0.5, 0.5, −0.5)", "band_gap_with_spin_orbit_eV": null, "sizes_of_the_largest_moments_within_atomic_spheres_μB": {"W": 0.4}}, "ground_state": {"method": "r²SCAN+U", "program": "dft", "energy_above_hull_meV_per_atom": 0, "band_gap_eV": 1.74, "band_gap_with_spin_orbit_eV": 1.66, "magnetic_order": "antiferromagnetic"}, "notes_on_the_results": {"notes": ["HSE06 can hold up moments and open a false gap in a compound of a 4d or 5d metal that is really a metal, as many ruthenates and molybdates are.", "HSE06 with spin–orbit coupling isn't set up here for magnets. The change that the coupling makes in r²SCAN+U would leave a gap of 1.53 eV, but what it does to this partly filled shell there needn't hold in HSE06.", "The remaining notes are on the crystal's structure and ground state.", "The lowest calculated mixture of competing phases rests on the fitted energy of W, with which that metal's compounds are usually off by 0.1 eV for each of its atoms, and seldom by over 0.3. Alloys and other metal-rich compounds of W are left out in r²SCAN+U, and one of them might lower the mixture."]}, "run_times": {"this_property": ["HSE06 single point with band energies, 2 runs (20 atoms, 36 k-points, bands at 9 k-points, spin-polarised): 52 s to 1.7 min each on 32 vCPUs.", "PBEsol+U single point, 2 runs (20 atoms, 12 k-points, spin-polarised): 18 to 24 s each on 4 vCPUs.", "PBEsol+U search for the lowest filling of the orbitals (20 atoms, 12 k-points, spin-polarised, light settings): 79 s on 4 vCPUs (Intel Xeon).", "Together these used 91 vCPU-minutes."]}}